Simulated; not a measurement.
{"formula": "Rb2NaHoCl6", "space_group": "I4/m", "property": "band gap", "method": {"name": "HSE06, without phonons or spin–orbit coupling", "program": "our DFT code"}, "notes": ["Real 4f levels can lie within the gap, and absorb light below it.", "Coordinates of k are in the reciprocal axes of the conventional cell.", "The remaining notes are on the crystal's structure and ground state.", "Ho is calculated as trivalent, with its 4f electrons held in the core, so their moment and levels are left out. Its PAW file is pslibrary's, regenerated with an added f projector that was set by agreement with VASP."], "structure": {"cell": {"a": 7.301, "c": 10.733}, "sites": [["Rb", "4d", 0, 0.5, 0.25], ["Na", "2a", 0, 0, 0], ["Ho", "2b", 0, 0, 0.5], ["Cl", "4e", 0, 0, 0.2564], ["Cl", "8h", 0.1972, 0.3124, 0]], "relaxed_in": "r²SCAN+rVV10", "starting_structure": "a calculated one, made by putting other elements into a structure from the Materials Project or the Crystallography Open Database and relaxing it with the learned potential PET-OMat"}, "values": {"band_gap_eV": 6.8, "gap_type": "direct", "valence_top_at": "Γ", "conduction_bottom_at": "Γ", "least_direct_gap_eV": 6.8}, "ground_state": {"method": "r²SCAN+rVV10", "program": "our DFT code", "energy_above_hull_meV_per_atom": 0, "band_gap_eV": 5.95, "magnetic_order_without_4f_moments": "none"}, "notes_on_the_results": {"notes": ["The valence bands are as high at the zone-boundary point k = (0.5, 0.5, 0), to within 0.01 eV."], "on_the_method": {"known_error": "In our tests on 19 halides to which it gave over 6 eV, HSE06 was 2 eV narrower than the measured gap on average."}}, "run_times": {"this_property": ["Our DFT code, HSE06 single point with band energies (10 atoms, 16 k-points, bands at 2 k-points): 17 s on 16 vCPUs (AMD EPYC)."]}}